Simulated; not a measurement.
{"formula": "Y2NiIrB2N2", "space_group": "P-4m2", "property": "Mössbauer parameters", "of": {"nucleus": "193Ir"}, "method": {"name": "r²SCAN", "program": "dft", "known_error": "These runs use's own PAW data, which differ from the ground state's."}, "notes": ["Spin–orbit coupling is left out, which can move the gradients at and beside Ir. In our tests it moved some heavy elements' by next to nothing, and Bi's in Bi₂Se₃ by over half."], "values": {"sites": {"Ir": {"isomer_shift_mm_per_s": 1.13, "quadrupole_splitting_mm_per_s": 2.76, "Vzz_1e21_V_per_m2": 17.9, "asymmetry": 0, "Vzz_axis": "along c"}}}, "structure": {"cell": {"a": 3.569, "c": 7.556}, "sites": [["Y", "2g", 0, 0.5, 0.3372], ["Ni", "1a", 0, 0, 0], ["Ir", "1b", 0.5, 0.5, 0], ["B", "2g", 0, 0.5, 0.8409], ["N", "2g", 0, 0.5, 0.6444]], "relaxed_in": "r²SCAN", "starting_structure": "a calculated one from the Open Quantum Materials Database"}, "ground_state": {"method": "r²SCAN", "program": "dft", "energy_above_hull_meV_per_atom": 0, "magnetic_order": "none"}, "notes_on_the_results": {"notes": ["The parameters are for atoms at rest. Velocities are for the γ ray of 73 keV. The splitting has the sign of eQVzz, for the ground level's tabulated quadrupole moment Q of +751 mb (Stone, IAEA, INDC(NDS)-0833, 2021).", "By Löwdin's projections in the DFT code, Ir's d orbitals hold 7.90 electrons, and dxy + dx²−y² − (dxz + dyz)/2 − dz² is −0.12, with z along the axis of Vzz. These counts move charge from anions to cations, so they compare only between sites with like neighbours, and to about 0.03 electron. A positive imbalance makes Vzz more positive, but uneven p orbitals, which aren't counted, often outweigh it.", "The isomer shift is against Ir metal, from the density at the nucleus by a straight line that is fitted to the measured shifts of 7 sites. So few sites make the known error itself unsure, and five of them are complex ions, which we calculated in salts of our own choice."]}, "run_times": {"this_property": ["r²SCAN single point with electric field gradients (8 atoms, 4,046 k-points): 2.0 min on 4 vCPUs (Intel Xeon).", "r²SCAN single point with electric field gradients on a coarser k-mesh as a check (8 atoms, 1,960 k-points): 18 s on 4 vCPUs (Intel Xeon).", "r²SCAN single point (8 atoms, 968 k-points): 25 s on 4 vCPUs (AMD EPYC).", "Together these used 11 vCPU-minutes."]}}